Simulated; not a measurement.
{"material": "amorphous Ta₀.₇La₀.₃O₂.₂ on GaN", "family": "amorphous insulators on GaN and silicon carbide", "design": {"channel": "GaN", "host": "Ta", "guest": "La", "share": 0.3, "nitrogen": 0}, "what": "one periodic stack of amorphous Ta₀.₇La₀.₃O₂.₂ and GaN(0001), with two interfaces", "formula": "Ga120La9Ta21H18N120O75", "method": "Quenched from the melt with the learned potential PET-MAD, and partly relaxed in r²SCAN with the channel's inner planes held. The barriers use this stack's line-up, HSE06 edges for the channel, and dielectric-dependent PBE0 edges for the vibrating glass. The channel is two mirrored halves, whose backs are capped with hydrogen and face each other across a gap.", "check_against_measurements": {"summary": "Barriers for holes were compared with 18 photoemission values from three groups, mostly of simple oxides on GaN. A change of insulator within one group's values was 0.63 eV off, against 1.03 eV for predicting no change, but among the metal oxides alone it was hardly better than predicting no change. Barriers for electrons failed the same check (1.6 eV off, no better than no change), and oxynitrides, the interface's own dipole and the other properties are unchecked.", "properties": {"barrier for holes": {"bar": "missed, with an error in a change of 0.63 eV, where 0.5 was allowed and predicting no change gives 1.03", "least_change_taken_as_resolved": "0.65 eV"}}, "failed": {"barrier for electrons": "an error in a change of 1.63 eV, against a bar of 0.50 and 1.60 for predicting no change"}}, "known_limit": "Against 12 measured cases on GaN and SiC, ten of this method's conduction edges were within about 0.8 eV, as often high as low. MgO's was about 3 eV too low, and that of an oxide of Al and Ti 1.5 eV too high. So a change in the barrier for electrons between insulators was no better than predicting none.", "caveats": ["By our own rule, a cell is partly crystallised if its cations' strongest Bragg peak is over half a perfect crystal's. Glassy ones have 0.15 to 0.4 of it, and some lie between.", "The hybrid's gaps of these glasses can miss those of real films by about 2 eV either way. Silica's is 9.9 eV against a measured 8.9 (Afanas'ev and Stesmans, 2000), and MgO's barriers on GaN are 2.3 eV for holes and 0.1 for electrons, against a measured 1.2 and 2.8 (Supardan and colleagues, 2019)."], "against_photoemission": "This very pair wasn't compared. In the check's Ta₂O₅ on GaN, the insulator's conduction edge over the channel's valence edge is 0.78 eV above one group's measured value, and the barrier for holes is 0.44 eV above one group's measured value. This design may miss by another amount.", "quench_ps": 13.8, "partly_crystallised": false, "strongest_bragg_peak_of_the_cations": 0.234, "barriers_ev": {"electrons": 1.605, "holes": 0.966}, "r2scan_gap_at_one_k_point_ev": 2.314, "largest_force_left_ev_angstrom": 0.105, "structure_from_learned_potential": {"lattice_angstrom": [[9.567, 5.524, 0.0], [-9.567, 5.524, 0.0], [0.0, 0.0, 45.392]], "sites_fractional": [["Ga", 0.999, 0.503, 0.6161], ["Ga", 0.1686, 0.8336, 0.6201], ["Ga", 0.9971, 0.0019, 0.6195], ["Ga", 0.1754, 0.3567, 0.6189], ["Ga", 0.3185, 0.649, 0.6178], ["Ga", 0.3337, 0.1757, 0.6187], ["Ga", 0.5064, 0.5056, 0.6169], ["Ga", 0.6602, 0.8386, 0.6176], ["Ga", 0.4958, 0.9982, 0.6173], ["Ga", 0.6617, 0.33, 0.6158], ["Ga", 0.8377, 0.6712, 0.6177], ["Ga", 0.8341, 0.1719, 0.6166], ["N", 0.164, 0.6678, 0.6031], ["N", 0.3321, 0.0067, 0.605], ["N", 0.1642, 0.176, 0.6071], ["N", 0.3445, 0.5023, 0.601], ["N", 0.4871, 0.8256, 0.6046], ["N", 0.4999, 0.3361, 0.6032], ["N", 0.6727, 0.6762, 0.6049], ["N", 0.8311, 0.0025, 0.6043], ["N", 0.6643, 0.1653, 0.6031], ["N", 0.8291, 0.5007, 0.6034], ["N", 0.0036, 0.838, 0.605], ["N", 0.0007, 0.3363, 0.6038], ["Ga", 0.1669, 0.6676, 0.5606], ["Ga", 0.3328, 0.0008, 0.5615], ["Ga", 0.1664, 0.1683, 0.5621], ["Ga", 0.3346, 0.5002, 0.5595], ["Ga", 0.4977, 0.8316, 0.5611], ["Ga", 0.4994, 0.3335, 0.5604], ["Ga", 0.6675, 0.6679, 0.5611], ["Ga", 0.8334, 0.0001, 0.561], ["Ga", 0.6663, 0.1663, 0.5603], ["Ga", 0.8328, 0.5003, 0.5604], ["Ga", 0.0012, 0.8341, 0.5615], ["Ga", 0.0006, 0.3336, 0.5606], ["N", 0.0, 0.5, 0.5468], ["N", 0.1667, 0.8333, 0.5468], ["N", 0.0, 0.0, 0.5468], ["N", 0.1667, 0.3333, 0.5468], ["N", 0.3333, 0.6667, 0.5468], ["N", 0.3333, 0.1667, 0.5468], ["N", 0.5, 0.5, 0.5468], ["N", 0.6667, 0.8333, 0.5468], ["N", 0.5, 0.0, 0.5468], ["N", 0.6667, 0.3333, 0.5468], ["N", 0.8333, 0.6667, 0.5468], ["N", 0.8333, 0.1667, 0.5468], ["Ga", 0.0, 0.5, 0.5037], ["Ga", 0.1667, 0.8333, 0.5037], ["Ga", 0.0, 0.0, 0.5037], ["Ga", 0.1667, 0.3333, 0.5037], ["Ga", 0.3333, 0.6667, 0.5037], ["Ga", 0.3333, 0.1667, 0.5037], ["Ga", 0.5, 0.5, 0.5037], ["Ga", 0.6667, 0.8333, 0.5037], ["Ga", 0.5, 0.0, 0.5037], ["Ga", 0.6667, 0.3333, 0.5037], ["Ga", 0.8333, 0.6667, 0.5037], ["Ga", 0.8333, 0.1667, 0.5037], ["N", 0.1667, 0.6667, 0.4896], ["N", 0.3333, 1.0, 0.4896], ["N", 0.1667, 0.1667, 0.4896], ["N", 0.3333, 0.5, 0.4896], ["N", 0.5, 0.8333, 0.4896], ["N", 0.5, 0.3333, 0.4896], ["N", 0.6667, 0.6667, 0.4896], ["N", 0.8333, 1.0, 0.4896], ["N", 0.6667, 0.1667, 0.4896], ["N", 0.8333, 0.5, 0.4896], ["N", 0.0, 0.8333, 0.4896], ["N", 1.0, 0.3333, 0.4896], ["Ga", 0.1667, 0.6667, 0.4465], ["Ga", 0.3333, 1.0, 0.4465], ["Ga", 0.1667, 0.1667, 0.4465], ["Ga", 0.3333, 0.5, 0.4465], ["Ga", 0.5, 0.8333, 0.4465], ["Ga", 0.5, 0.3333, 0.4465], ["Ga", 0.6667, 0.6667, 0.4465], ["Ga", 0.8333, 1.0, 0.4465], ["Ga", 0.6667, 0.1667, 0.4465], ["Ga", 0.8333, 0.5, 0.4465], ["Ga", 0.0, 0.8333, 0.4465], ["Ga", 1.0, 0.3333, 0.4465], ["N", 0.0, 0.5, 0.4324], ["N", 0.1667, 0.8333, 0.4324], ["N", 0.0, 0.0, 0.4324], ["N", 0.1667, 0.3333, 0.4324], ["N", 0.3333, 0.6667, 0.4324], ["N", 0.3333, 0.1667, 0.4324], ["N", 0.5, 0.5, 0.4324], ["N", 0.6667, 0.8333, 0.4324], ["N", 0.5, 0.0, 0.4324], ["N", 0.6667, 0.3333, 0.4324], ["N", 0.8333, 0.6667, 0.4324], ["N", 0.8333, 0.1667, 0.4324], ["Ga", 0.0, 0.5, 0.3893], ["Ga", 0.1667, 0.8333, 0.3893], ["Ga", 0.0, 0.0, 0.3893], ["Ga", 0.1667, 0.3333, 0.3893], ["Ga", 0.3333, 0.6667, 0.3893], ["Ga", 0.3333, 0.1667, 0.3893], ["Ga", 0.5, 0.5, 0.3893], ["Ga", 0.6667, 0.8333, 0.3893], ["Ga", 0.5, 0.0, 0.3893], ["Ga", 0.6667, 0.3333, 0.3893], ["Ga", 0.8333, 0.6667, 0.3893], ["Ga", 0.8333, 0.1667, 0.3893], ["N", 0.1667, 0.6667, 0.3752], ["N", 0.3333, 1.0, 0.3752], ["N", 0.1667, 0.1667, 0.3752], ["N", 0.3333, 0.5, 0.3752], ["N", 0.5, 0.8333, 0.3752], ["N", 0.5, 0.3333, 0.3752], ["N", 0.6667, 0.6667, 0.3752], ["N", 0.8333, 1.0, 0.3752], ["N", 0.6667, 0.1667, 0.3752], ["N", 0.8333, 0.5, 0.3752], ["N", 0.0, 0.8333, 0.3752], ["N", 1.0, 0.3333, 0.3752], ["H", 0.3333, 1.0, 0.3527], ["H", 0.1667, 0.1667, 0.3527], ["H", 0.3333, 0.5, 0.3527], ["H", 0.5, 0.8333, 0.3527], ["H", 0.6667, 0.6667, 0.3527], ["H", 0.6667, 0.1667, 0.3527], ["H", 0.8333, 0.5, 0.3527], ["H", 0.0, 0.8333, 0.3527], ["H", 1.0, 0.3333, 0.3527], ["Ga", 0.0003, 0.4998, 0.003], ["Ga", 0.1625, 0.8276, 0.9979], ["Ga", 0.0006, 0.0002, 0.9992], ["Ga", 0.1702, 0.3339, 0.0015], ["Ga", 0.3339, 0.6664, 0.0006], ["Ga", 0.3368, 0.1668, 0.9999], ["Ga", 0.5004, 0.4999, 0.0035], ["Ga", 0.6683, 0.83, 0.9987], ["Ga", 0.5035, 0.0034, 0.9997], ["Ga", 0.6683, 0.3361, 0.0026], ["Ga", 0.8307, 0.6654, 0.0006], ["Ga", 0.8413, 0.172, 0.9965], ["N", 0.1667, 0.6677, 0.0144], ["N", 0.3311, 0.9958, 0.0125], ["N", 0.1689, 0.1644, 0.014], ["N", 0.3323, 0.5005, 0.0156], ["N", 0.5046, 0.8371, 0.0134], ["N", 0.4995, 0.3311, 0.0159], ["N", 0.6664, 0.6672, 0.0154], ["N", 0.8335, 0.0018, 0.0123], ["N", 0.6738, 0.1683, 0.0132], ["N", 0.8339, 0.5022, 0.0153], ["N", 0.0002, 0.8338, 0.0131], ["N", 0.0026, 0.3323, 0.0144], ["Ga", 0.1672, 0.6676, 0.0573], ["Ga", 0.3327, 0.999, 0.0564], ["Ga", 0.167, 0.166, 0.0571], ["Ga", 0.3327, 0.5002, 0.0579], ["Ga", 0.5013, 0.8341, 0.0566], ["Ga", 0.4995, 0.3325, 0.0581], ["Ga", 0.6671, 0.6675, 0.0577], ["Ga", 0.8331, 0.0006, 0.0561], ["Ga", 0.6684, 0.1663, 0.0567], ["Ga", 0.8332, 0.5007, 0.0579], ["Ga", 0.0005, 0.8338, 0.0566], ["Ga", 0.9997, 0.3321, 0.0573], ["N", 0.0, 0.5, 0.0713], ["N", 0.1667, 0.8333, 0.0713], ["N", 0.0, 0.0, 0.0713], ["N", 0.1667, 0.3333, 0.0713], ["N", 0.3333, 0.6667, 0.0713], ["N", 0.3333, 0.1667, 0.0713], ["N", 0.5, 0.5, 0.0713], ["N", 0.6667, 0.8333, 0.0713], ["N", 0.5, 0.0, 0.0713], ["N", 0.6667, 0.3333, 0.0713], ["N", 0.8333, 0.6667, 0.0713], ["N", 0.8333, 0.1667, 0.0713], ["Ga", 0.0, 0.5, 0.1144], ["Ga", 0.1667, 0.8333, 0.1144], ["Ga", 0.0, 0.0, 0.1144], ["Ga", 0.1667, 0.3333, 0.1144], ["Ga", 0.3333, 0.6667, 0.1144], ["Ga", 0.3333, 0.1667, 0.1144], ["Ga", 0.5, 0.5, 0.1144], ["Ga", 0.6667, 0.8333, 0.1144], ["Ga", 0.5, 0.0, 0.1144], ["Ga", 0.6667, 0.3333, 0.1144], ["Ga", 0.8333, 0.6667, 0.1144], ["Ga", 0.8333, 0.1667, 0.1144], ["N", 0.1667, 0.6667, 0.1285], ["N", 0.3333, 1.0, 0.1285], ["N", 0.1667, 0.1667, 0.1285], ["N", 0.3333, 0.5, 0.1285], ["N", 0.5, 0.8333, 0.1285], ["N", 0.5, 0.3333, 0.1285], ["N", 0.6667, 0.6667, 0.1285], ["N", 0.8333, 1.0, 0.1285], ["N", 0.6667, 0.1667, 0.1285], ["N", 0.8333, 0.5, 0.1285], ["N", 0.0, 0.8333, 0.1285], ["N", 1.0, 0.3333, 0.1285], ["Ga", 0.1667, 0.6667, 0.1717], ["Ga", 0.3333, 1.0, 0.1717], ["Ga", 0.1667, 0.1667, 0.1717], ["Ga", 0.3333, 0.5, 0.1717], ["Ga", 0.5, 0.8333, 0.1717], ["Ga", 0.5, 0.3333, 0.1717], ["Ga", 0.6667, 0.6667, 0.1717], ["Ga", 0.8333, 1.0, 0.1717], ["Ga", 0.6667, 0.1667, 0.1717], ["Ga", 0.8333, 0.5, 0.1717], ["Ga", 0.0, 0.8333, 0.1717], ["Ga", 1.0, 0.3333, 0.1717], ["N", 0.0, 0.5, 0.1858], ["N", 0.1667, 0.8333, 0.1858], ["N", 0.0, 0.0, 0.1858], ["N", 0.1667, 0.3333, 0.1858], ["N", 0.3333, 0.6667, 0.1858], ["N", 0.3333, 0.1667, 0.1858], ["N", 0.5, 0.5, 0.1858], ["N", 0.6667, 0.8333, 0.1858], ["N", 0.5, 0.0, 0.1858], ["N", 0.6667, 0.3333, 0.1858], ["N", 0.8333, 0.6667, 0.1858], ["N", 0.8333, 0.1667, 0.1858], ["Ga", 0.0, 0.5, 0.2289], ["Ga", 0.1667, 0.8333, 0.2289], ["Ga", 0.0, 0.0, 0.2289], ["Ga", 0.1667, 0.3333, 0.2289], ["Ga", 0.3333, 0.6667, 0.2289], ["Ga", 0.3333, 0.1667, 0.2289], ["Ga", 0.5, 0.5, 0.2289], ["Ga", 0.6667, 0.8333, 0.2289], ["Ga", 0.5, 0.0, 0.2289], ["Ga", 0.6667, 0.3333, 0.2289], ["Ga", 0.8333, 0.6667, 0.2289], ["Ga", 0.8333, 0.1667, 0.2289], ["N", 0.1667, 0.6667, 0.243], ["N", 0.3333, 1.0, 0.243], ["N", 0.1667, 0.1667, 0.243], ["N", 0.3333, 0.5, 0.243], ["N", 0.5, 0.8333, 0.243], ["N", 0.5, 0.3333, 0.243], ["N", 0.6667, 0.6667, 0.243], ["N", 0.8333, 1.0, 0.243], ["N", 0.6667, 0.1667, 0.243], ["N", 0.8333, 0.5, 0.243], ["N", 0.0, 0.8333, 0.243], ["N", 1.0, 0.3333, 0.243], ["H", 0.3333, 1.0, 0.2654], ["H", 0.1667, 0.1667, 0.2654], ["H", 0.3333, 0.5, 0.2654], ["H", 0.5, 0.8333, 0.2654], ["H", 0.6667, 0.6667, 0.2654], ["H", 0.6667, 0.1667, 0.2654], ["H", 0.8333, 0.5, 0.2654], ["H", 0.0, 0.8333, 0.2654], ["H", 1.0, 0.3333, 0.2654], ["O", 0.1986, 0.8255, 0.6589], ["O", 0.3458, 0.7213, 0.8791], ["O", 0.9351, 0.8013, 0.9116], ["Ta", 0.0143, 0.0744, 0.6965], ["O", 0.8395, 0.2724, 0.7667], ["O", 0.1303, 0.591, 0.9144], ["La", 0.6989, 0.7265, 0.6879], ["O", 0.6231, 0.5797, 0.8499], ["O", 0.4825, 0.3093, 0.8578], ["Ta", 0.4936, 0.4655, 0.8768], ["O", 0.7936, 0.5136, 0.7776], ["Ta", 0.8043, 0.4775, 0.6768], ["O", 0.2331, 0.8243, 0.8366], ["O", 0.916, 0.6643, 0.829], ["Ta", 0.6209, 0.7929, 0.7725], ["O", 0.3646, 0.4999, 0.9117], ["O", 0.1606, 0.6533, 0.7824], ["O", 0.9938, 0.017, 0.9585], ["O", 0.6541, 0.483, 0.7036], ["Ta", 0.4609, 0.3604, 0.6871], ["O", 0.043, 0.3414, 0.9072], ["O", 0.095, 0.2556, 0.685], ["O", 0.6682, 0.8115, 0.9577], ["O", 0.8364, 0.1687, 0.8593], ["O", 0.4397, 0.0755, 0.8409], ["O", 0.6762, 0.8311, 0.9019], ["Ta", 0.373, 0.9155, 0.8676], ["O", 0.362, 0.1825, 0.9583], ["Ta", 0.2155, 0.526, 0.8842], ["O", 0.1146, 0.3807, 0.7493], ["O", 0.5328, 0.4114, 0.8026], ["O", 0.085, 0.9735, 0.8539], ["O", 0.8102, 0.9897, 0.7024], ["O", 0.9693, 0.9775, 0.6597], ["O", 0.4453, 0.2273, 0.7156], ["O", 0.205, 0.8478, 0.8944], ["Ta", 0.3074, 0.457, 0.7479], ["O", 0.4713, 0.4745, 0.9642], ["La", 0.1064, 0.4698, 0.6931], ["La", 0.6692, 0.2312, 0.8655], ["O", 0.8245, 0.9255, 0.8414], ["O", 0.1866, 0.2083, 0.9111], ["O", 0.962, 0.4933, 0.6563], ["O", 0.9152, 0.0567, 0.8989], ["O", 0.972, 0.4788, 0.9633], ["O", 0.0816, 0.903, 0.7905], ["O", 0.4618, 0.1578, 0.7805], ["O", 0.3256, 0.3163, 0.7621], ["O", 0.2496, 0.1727, 0.8143], ["O", 0.1431, 0.0184, 0.7073], ["Ta", 0.753, 0.9738, 0.8706], ["O", 0.508, 0.0302, 0.9583], ["O", 0.7766, 0.9831, 0.776], ["O", 0.1773, 0.3098, 0.9606], ["Ta", 0.0611, 0.7312, 0.9197], ["O", 0.6371, 0.7491, 0.7351], ["La", 0.3348, 0.9897, 0.6897], ["Ta", 0.7193, 0.5509, 0.8116], ["O", 0.017, 0.2355, 0.8045], ["O", 0.8888, 0.2057, 0.9548], ["O", 0.8224, 0.1841, 0.6579], ["O", 0.0209, 0.1093, 0.7417], ["O", 0.2887, 0.6398, 0.7251], ["O", 0.3665, 0.4392, 0.708], ["O", 0.7457, 0.3945, 0.8291], ["Ta", 0.0163, 0.1569, 0.9323], ["O", 0.6509, 0.3301, 0.6578], ["O", 0.8935, 0.541, 0.9103], ["O", 0.1275, 0.7964, 0.9571], ["O", 0.7264, 0.2624, 0.916], ["O", 0.6417, 0.8564, 0.6586], ["Ta", 0.311, 0.754, 0.7582], ["O", 0.4133, 0.6139, 0.7727], ["O", 0.3411, 0.6801, 0.9614], ["O", 0.4926, 0.8665, 0.7755], ["La", 0.4792, 0.8184, 0.9305], ["O", 0.2206, 0.5067, 0.6479], ["Ta", 0.5278, 0.1911, 0.9362], ["La", 0.2247, 0.0733, 0.7578], ["O", 0.6355, 0.5769, 0.9082], ["O", 0.461, 0.0512, 0.9009], ["La", 0.6566, 0.3049, 0.7467], ["Ta", 0.3455, 0.3502, 0.9374], ["Ta", 0.9233, 0.4008, 0.927], ["O", 0.8359, 0.6533, 0.6602], ["O", 0.5209, 0.0092, 0.6578], ["Ta", 0.6862, 0.0411, 0.6801], ["O", 0.2864, 0.8914, 0.7402], ["O", 0.0981, 0.4814, 0.8527], ["O", 0.3534, 0.2104, 0.6598], ["O", 0.8041, 0.6636, 0.961], ["La", 0.9727, 0.4637, 0.806], ["Ta", 0.7539, 0.7353, 0.9288], ["Ta", 0.076, 0.8441, 0.8281], ["O", 0.3115, 0.4318, 0.8612], ["La", 0.0854, 0.1816, 0.8527], ["O", 0.4753, 0.3173, 0.9126], ["Ta", 0.431, 0.2232, 0.8167], ["Ta", 0.9285, 0.1672, 0.7695], ["O", 0.6274, 0.1016, 0.7117], ["O", 0.5655, 0.9505, 0.8633], ["O", 0.6482, 0.3225, 0.9626], ["O", 0.5223, 0.5137, 0.6577], ["O", 0.6917, 0.7016, 0.7955], ["O", 0.8708, 0.4363, 0.7106]]}, "structure_after_r2scan": {"lattice_angstrom": [[9.567, 5.524, 0.0], [-9.567, 5.524, 0.0], [0.0, 0.0, 45.392]], "sites_fractional": [["Ga", 0.9992, 0.5019, 0.6167], ["Ga", 0.17, 0.8332, 0.6202], ["Ga", 0.9965, 0.999, 0.6199], ["Ga", 0.1746, 0.3542, 0.6192], ["Ga", 0.3178, 0.6475, 0.6182], ["Ga", 0.3336, 0.1736, 0.619], ["Ga", 0.5055, 0.5035, 0.6174], ["Ga", 0.6597, 0.8363, 0.6177], ["Ga", 0.4962, 0.997, 0.6171], ["Ga", 0.6617, 0.329, 0.6159], ["Ga", 0.838, 0.6695, 0.6184], ["Ga", 0.834, 0.1707, 0.617], ["N", 0.1639, 0.6663, 0.6032], ["N", 0.3331, 0.0061, 0.6047], ["N", 0.1637, 0.1737, 0.6072], ["N", 0.3438, 0.5008, 0.6012], ["N", 0.4873, 0.8243, 0.6046], ["N", 0.4996, 0.3348, 0.6033], ["N", 0.6724, 0.6742, 0.6051], ["N", 0.8307, 0.0012, 0.6045], ["N", 0.6651, 0.1648, 0.6031], ["N", 0.8292, 0.4996, 0.6035], ["N", 0.0036, 0.8358, 0.605], ["N", 0.0003, 0.3352, 0.6039], ["Ga", 0.1668, 0.6674, 0.5608], ["Ga", 0.3329, 0.0008, 0.5616], ["Ga", 0.1662, 0.1682, 0.5624], ["Ga", 0.3347, 0.5002, 0.5597], ["Ga", 0.4975, 0.8313, 0.5612], ["Ga", 0.4993, 0.3334, 0.5606], ["Ga", 0.6676, 0.6677, 0.5614], ["Ga", 0.8333, 0.0, 0.5612], ["Ga", 0.6665, 0.1663, 0.5604], ["Ga", 0.8329, 0.5003, 0.5607], ["Ga", 0.001, 0.8336, 0.5617], ["Ga", 0.0005, 0.3336, 0.5608], ["N", 0.0, 0.5, 0.5468], ["N", 0.1667, 0.8333, 0.5468], ["N", 0.0, 0.0, 0.5468], ["N", 0.1667, 0.3333, 0.5468], ["N", 0.3333, 0.6667, 0.5468], ["N", 0.3333, 0.1667, 0.5468], ["N", 0.5, 0.5, 0.5468], ["N", 0.6667, 0.8333, 0.5468], ["N", 0.5, 0.0, 0.5468], ["N", 0.6667, 0.3333, 0.5468], ["N", 0.8333, 0.6667, 0.5468], ["N", 0.8333, 0.1667, 0.5468], ["Ga", 0.0, 0.5, 0.5037], ["Ga", 0.1667, 0.8333, 0.5037], ["Ga", 0.0, 0.0, 0.5037], ["Ga", 0.1667, 0.3333, 0.5037], ["Ga", 0.3333, 0.6667, 0.5037], ["Ga", 0.3333, 0.1667, 0.5037], ["Ga", 0.5, 0.5, 0.5037], ["Ga", 0.6667, 0.8333, 0.5037], ["Ga", 0.5, 0.0, 0.5037], ["Ga", 0.6667, 0.3333, 0.5037], ["Ga", 0.8333, 0.6667, 0.5037], ["Ga", 0.8333, 0.1667, 0.5037], ["N", 0.1667, 0.6667, 0.4896], ["N", 0.3333, 1.0, 0.4896], ["N", 0.1667, 0.1667, 0.4896], ["N", 0.3333, 0.5, 0.4896], ["N", 0.5, 0.8333, 0.4896], ["N", 0.5, 0.3333, 0.4896], ["N", 0.6667, 0.6667, 0.4896], ["N", 0.8333, 1.0, 0.4896], ["N", 0.6667, 0.1667, 0.4896], ["N", 0.8333, 0.5, 0.4896], ["N", 0.0, 0.8333, 0.4896], ["N", 1.0, 0.3333, 0.4896], ["Ga", 0.1667, 0.6667, 0.4465], ["Ga", 0.3333, 1.0, 0.4465], ["Ga", 0.1667, 0.1667, 0.4465], ["Ga", 0.3333, 0.5, 0.4465], ["Ga", 0.5, 0.8333, 0.4465], ["Ga", 0.5, 0.3333, 0.4465], ["Ga", 0.6667, 0.6667, 0.4465], ["Ga", 0.8333, 1.0, 0.4465], ["Ga", 0.6667, 0.1667, 0.4465], ["Ga", 0.8333, 0.5, 0.4465], ["Ga", 0.0, 0.8333, 0.4465], ["Ga", 1.0, 0.3333, 0.4465], ["N", 0.0, 0.5, 0.4324], ["N", 0.1667, 0.8333, 0.4324], ["N", 0.0, 0.0, 0.4324], ["N", 0.1667, 0.3333, 0.4324], ["N", 0.3333, 0.6667, 0.4324], ["N", 0.3333, 0.1667, 0.4324], ["N", 0.5, 0.5, 0.4324], ["N", 0.6667, 0.8333, 0.4324], ["N", 0.5, 0.0, 0.4324], ["N", 0.6667, 0.3333, 0.4324], ["N", 0.8333, 0.6667, 0.4324], ["N", 0.8333, 0.1667, 0.4324], ["Ga", 0.0, 0.5, 0.3893], ["Ga", 0.1667, 0.8333, 0.3893], ["Ga", 0.0, 0.0, 0.3893], ["Ga", 0.1667, 0.3333, 0.3893], ["Ga", 0.3333, 0.6667, 0.3893], ["Ga", 0.3333, 0.1667, 0.3893], ["Ga", 0.5, 0.5, 0.3893], ["Ga", 0.6667, 0.8333, 0.3893], ["Ga", 0.5, 0.0, 0.3893], ["Ga", 0.6667, 0.3333, 0.3893], ["Ga", 0.8333, 0.6667, 0.3893], ["Ga", 0.8333, 0.1667, 0.3893], ["N", 0.1667, 0.6667, 0.3752], ["N", 0.3333, 1.0, 0.3752], ["N", 0.1667, 0.1667, 0.3752], ["N", 0.3333, 0.5, 0.3752], ["N", 0.5, 0.8333, 0.3752], ["N", 0.5, 0.3333, 0.3752], ["N", 0.6667, 0.6667, 0.3752], ["N", 0.8333, 1.0, 0.3752], ["N", 0.6667, 0.1667, 0.3752], ["N", 0.8333, 0.5, 0.3752], ["N", 0.0, 0.8333, 0.3752], ["N", 1.0, 0.3333, 0.3752], ["H", 0.3333, 1.0, 0.3527], ["H", 0.1667, 0.1667, 0.3527], ["H", 0.3333, 0.5, 0.3527], ["H", 0.5, 0.8333, 0.3527], ["H", 0.6667, 0.6667, 0.3527], ["H", 0.6667, 0.1667, 0.3527], ["H", 0.8333, 0.5, 0.3527], ["H", 0.0, 0.8333, 0.3527], ["H", 1.0, 0.3333, 0.3527], ["Ga", 0.0005, 0.4987, 0.0028], ["Ga", 0.1621, 0.8265, 0.998], ["Ga", 0.0006, 0.9991, 0.9993], ["Ga", 0.17, 0.3323, 0.0013], ["Ga", 0.3336, 0.6654, 0.0001], ["Ga", 0.3371, 0.1657, 0.9998], ["Ga", 0.5001, 0.4986, 0.0029], ["Ga", 0.6686, 0.8287, 0.9986], ["Ga", 0.5035, 0.0025, 0.9998], ["Ga", 0.6684, 0.335, 0.0021], ["Ga", 0.8306, 0.664, 0.0005], ["Ga", 0.841, 0.1705, 0.9966], ["N", 0.1669, 0.6665, 0.0144], ["N", 0.3313, 0.995, 0.0126], ["N", 0.1692, 0.1633, 0.014], ["N", 0.3324, 0.4995, 0.0152], ["N", 0.5046, 0.8359, 0.0132], ["N", 0.5, 0.3304, 0.0157], ["N", 0.6662, 0.6656, 0.0153], ["N", 0.8335, 0.0008, 0.0124], ["N", 0.6736, 0.1674, 0.0133], ["N", 0.834, 0.5008, 0.0152], ["N", 0.9997, 0.8326, 0.0132], ["N", 0.0028, 0.3312, 0.0143], ["Ga", 0.1672, 0.6674, 0.0572], ["Ga", 0.3326, 0.9989, 0.0564], ["Ga", 0.1671, 0.1658, 0.057], ["Ga", 0.3327, 0.5001, 0.0576], ["Ga", 0.5013, 0.8339, 0.0565], ["Ga", 0.4996, 0.3326, 0.0579], ["Ga", 0.6669, 0.6672, 0.0576], ["Ga", 0.833, 0.0004, 0.0561], ["Ga", 0.6683, 0.1664, 0.0566], ["Ga", 0.8331, 0.5005, 0.0578], ["Ga", 0.0003, 0.8335, 0.0566], ["Ga", 0.9998, 0.3321, 0.0572], ["N", 0.0, 0.5, 0.0713], ["N", 0.1667, 0.8333, 0.0713], ["N", 0.0, 0.0, 0.0713], ["N", 0.1667, 0.3333, 0.0713], ["N", 0.3333, 0.6667, 0.0713], ["N", 0.3333, 0.1667, 0.0713], ["N", 0.5, 0.5, 0.0713], ["N", 0.6667, 0.8333, 0.0713], ["N", 0.5, 0.0, 0.0713], ["N", 0.6667, 0.3333, 0.0713], ["N", 0.8333, 0.6667, 0.0713], ["N", 0.8333, 0.1667, 0.0713], ["Ga", 0.0, 0.5, 0.1144], ["Ga", 0.1667, 0.8333, 0.1144], ["Ga", 0.0, 0.0, 0.1144], ["Ga", 0.1667, 0.3333, 0.1144], ["Ga", 0.3333, 0.6667, 0.1144], ["Ga", 0.3333, 0.1667, 0.1144], ["Ga", 0.5, 0.5, 0.1144], ["Ga", 0.6667, 0.8333, 0.1144], ["Ga", 0.5, 0.0, 0.1144], ["Ga", 0.6667, 0.3333, 0.1144], ["Ga", 0.8333, 0.6667, 0.1144], ["Ga", 0.8333, 0.1667, 0.1144], ["N", 0.1667, 0.6667, 0.1285], ["N", 0.3333, 1.0, 0.1285], ["N", 0.1667, 0.1667, 0.1285], ["N", 0.3333, 0.5, 0.1285], ["N", 0.5, 0.8333, 0.1285], ["N", 0.5, 0.3333, 0.1285], ["N", 0.6667, 0.6667, 0.1285], ["N", 0.8333, 1.0, 0.1285], ["N", 0.6667, 0.1667, 0.1285], ["N", 0.8333, 0.5, 0.1285], ["N", 0.0, 0.8333, 0.1285], ["N", 1.0, 0.3333, 0.1285], ["Ga", 0.1667, 0.6667, 0.1717], ["Ga", 0.3333, 1.0, 0.1717], ["Ga", 0.1667, 0.1667, 0.1717], ["Ga", 0.3333, 0.5, 0.1717], ["Ga", 0.5, 0.8333, 0.1717], ["Ga", 0.5, 0.3333, 0.1717], ["Ga", 0.6667, 0.6667, 0.1717], ["Ga", 0.8333, 1.0, 0.1717], ["Ga", 0.6667, 0.1667, 0.1717], ["Ga", 0.8333, 0.5, 0.1717], ["Ga", 0.0, 0.8333, 0.1717], ["Ga", 1.0, 0.3333, 0.1717], ["N", 0.0, 0.5, 0.1858], ["N", 0.1667, 0.8333, 0.1858], ["N", 0.0, 0.0, 0.1858], ["N", 0.1667, 0.3333, 0.1858], ["N", 0.3333, 0.6667, 0.1858], ["N", 0.3333, 0.1667, 0.1858], ["N", 0.5, 0.5, 0.1858], ["N", 0.6667, 0.8333, 0.1858], ["N", 0.5, 0.0, 0.1858], ["N", 0.6667, 0.3333, 0.1858], ["N", 0.8333, 0.6667, 0.1858], ["N", 0.8333, 0.1667, 0.1858], ["Ga", 0.0, 0.5, 0.2289], ["Ga", 0.1667, 0.8333, 0.2289], ["Ga", 0.0, 0.0, 0.2289], ["Ga", 0.1667, 0.3333, 0.2289], ["Ga", 0.3333, 0.6667, 0.2289], ["Ga", 0.3333, 0.1667, 0.2289], ["Ga", 0.5, 0.5, 0.2289], ["Ga", 0.6667, 0.8333, 0.2289], ["Ga", 0.5, 0.0, 0.2289], ["Ga", 0.6667, 0.3333, 0.2289], ["Ga", 0.8333, 0.6667, 0.2289], ["Ga", 0.8333, 0.1667, 0.2289], ["N", 0.1667, 0.6667, 0.243], ["N", 0.3333, 1.0, 0.243], ["N", 0.1667, 0.1667, 0.243], ["N", 0.3333, 0.5, 0.243], ["N", 0.5, 0.8333, 0.243], ["N", 0.5, 0.3333, 0.243], ["N", 0.6667, 0.6667, 0.243], ["N", 0.8333, 1.0, 0.243], ["N", 0.6667, 0.1667, 0.243], ["N", 0.8333, 0.5, 0.243], ["N", 0.0, 0.8333, 0.243], ["N", 1.0, 0.3333, 0.243], ["H", 0.3333, 1.0, 0.2654], ["H", 0.1667, 0.1667, 0.2654], ["H", 0.3333, 0.5, 0.2654], ["H", 0.5, 0.8333, 0.2654], ["H", 0.6667, 0.6667, 0.2654], ["H", 0.6667, 0.1667, 0.2654], ["H", 0.8333, 0.5, 0.2654], ["H", 0.0, 0.8333, 0.2654], ["H", 1.0, 0.3333, 0.2654], ["O", 0.2055, 0.8282, 0.6585], ["O", 0.3423, 0.7127, 0.8793], ["O", 0.9323, 0.7946, 0.9117], ["Ta", 0.0172, 0.0644, 0.6965], ["O", 0.833, 0.2596, 0.7681], ["O", 0.1249, 0.5821, 0.9139], ["La", 0.6959, 0.7207, 0.6886], ["O", 0.6186, 0.5661, 0.8485], ["O", 0.4859, 0.2993, 0.857], ["Ta", 0.4932, 0.4539, 0.8762], ["O", 0.8019, 0.5097, 0.7777], ["Ta", 0.8011, 0.4717, 0.6776], ["O", 0.2242, 0.8183, 0.838], ["O", 0.9095, 0.6565, 0.8309], ["Ta", 0.6237, 0.7909, 0.7727], ["O", 0.3604, 0.4919, 0.9115], ["O", 0.1588, 0.6461, 0.7839], ["O", 0.992, 0.0112, 0.9586], ["O", 0.6538, 0.4805, 0.7039], ["Ta", 0.4604, 0.3541, 0.6874], ["O", 0.041, 0.3343, 0.9078], ["O", 0.0975, 0.2447, 0.6842], ["O", 0.6676, 0.8061, 0.9579], ["O", 0.8372, 0.1535, 0.858], ["O", 0.4405, 0.063, 0.8405], ["O", 0.6735, 0.8213, 0.902], ["Ta", 0.3692, 0.9047, 0.8681], ["O", 0.3624, 0.1798, 0.9583], ["Ta", 0.2152, 0.5172, 0.8852], ["O", 0.101, 0.3593, 0.7494], ["O", 0.5405, 0.3945, 0.8007], ["O", 0.0782, 0.9696, 0.8552], ["O", 0.8122, 0.984, 0.7018], ["O", 0.9666, 0.9658, 0.6596], ["O", 0.4494, 0.222, 0.7155], ["O", 0.2035, 0.8407, 0.8953], ["Ta", 0.2985, 0.4415, 0.7481], ["O", 0.471, 0.471, 0.9636], ["La", 0.0977, 0.4535, 0.6932], ["La", 0.669, 0.2156, 0.8644], ["O", 0.8096, 0.8981, 0.8405], ["O", 0.1835, 0.2016, 0.9113], ["O", 0.9595, 0.4904, 0.6565], ["O", 0.911, 0.0473, 0.899], ["O", 0.9715, 0.4759, 0.9632], ["O", 0.0715, 0.892, 0.7916], ["O", 0.4548, 0.1393, 0.7802], ["O", 0.3187, 0.3022, 0.7623], ["O", 0.2491, 0.1601, 0.8145], ["O", 0.146, 0.0076, 0.7071], ["Ta", 0.7501, 0.9586, 0.8697], ["O", 0.5082, 0.0271, 0.9584], ["O", 0.7799, 0.9761, 0.7748], ["O", 0.1765, 0.3045, 0.9606], ["Ta", 0.0576, 0.7246, 0.9204], ["O", 0.6264, 0.7456, 0.7345], ["La", 0.3428, 0.9845, 0.691], ["Ta", 0.7211, 0.544, 0.8112], ["O", 0.0166, 0.2254, 0.8044], ["O", 0.8856, 0.1998, 0.9549], ["O", 0.8244, 0.1817, 0.6583], ["O", 0.0188, 0.0946, 0.741], ["O", 0.2725, 0.617, 0.7259], ["O", 0.3641, 0.4287, 0.7087], ["O", 0.7515, 0.3855, 0.8292], ["Ta", 0.0124, 0.1493, 0.9321], ["O", 0.6499, 0.3267, 0.6577], ["O", 0.8901, 0.5352, 0.9107], ["O", 0.1259, 0.792, 0.9576], ["O", 0.7228, 0.256, 0.9153], ["O", 0.6387, 0.8499, 0.6586], ["Ta", 0.3073, 0.7367, 0.7592], ["O", 0.4037, 0.5983, 0.7723], ["O", 0.3405, 0.6783, 0.9609], ["O", 0.4878, 0.8513, 0.7776], ["La", 0.4826, 0.8181, 0.9304], ["O", 0.2169, 0.5036, 0.6479], ["Ta", 0.5293, 0.187, 0.9357], ["La", 0.2185, 0.0551, 0.7585], ["O", 0.6343, 0.5682, 0.9075], ["O", 0.46, 0.0434, 0.9008], ["La", 0.6547, 0.2997, 0.7488], ["Ta", 0.3434, 0.343, 0.9375], ["Ta", 0.9216, 0.3957, 0.9272], ["O", 0.8334, 0.6479, 0.6604], ["O", 0.5241, 0.0077, 0.6572], ["Ta", 0.6875, 0.0346, 0.6799], ["O", 0.2871, 0.8764, 0.7406], ["O", 0.0998, 0.4652, 0.8531], ["O", 0.3534, 0.2053, 0.6599], ["O", 0.8027, 0.6557, 0.9609], ["La", 0.9711, 0.4525, 0.8071], ["Ta", 0.7509, 0.7259, 0.9286], ["Ta", 0.0668, 0.8381, 0.8296], ["O", 0.312, 0.42, 0.8613], ["La", 0.0887, 0.1815, 0.8532], ["O", 0.4713, 0.3081, 0.912], ["Ta", 0.43, 0.2089, 0.8165], ["Ta", 0.9334, 0.1648, 0.7688], ["O", 0.6224, 0.0873, 0.7116], ["O", 0.5641, 0.9387, 0.8636], ["O", 0.6494, 0.3192, 0.9622], ["O", 0.5192, 0.5087, 0.658], ["O", 0.6879, 0.687, 0.7936], ["O", 0.8664, 0.4254, 0.7108]]}, "definitions": "The barrier for holes is the channel's valence edge less the insulator's, and that for electrons is the insulator's conduction edge less the channel's. By our own rule, the glass's valence edge passes over one filled level for every 20 anions, which in oxides usually puts it 0.2 to 0.7 eV under the highest, and with nitrogen can put it further. Its conduction edge passes over up to as many empty levels that are spread over fewer than ten atoms.", "run_times": ["r²SCAN and HSE06 on the channel's crystal (4 atoms): 11 s on 16 vCPUs (Intel Xeon).", "melt, quench and vibrations of the glass with PET-MAD, 6 runs (96 atoms): 793 to 2,011 s each on 4 vCPUs (AMD EPYC, Intel Xeon).", "r²SCAN relaxation of the glass in the DFT code, 6 runs (96 atoms): 142 to 574 s each on 16 vCPUs (AMD EPYC, Intel Xeon).", "levels of the glass in the DFT code, once with HSE06 and twice with dielectric-dependent PBE0, 6 runs (96 atoms): 222 to 411 s each on 16 vCPUs (AMD EPYC, Intel Xeon).", "melt and quench of the insulator on the channel with PET-MAD, 10 runs (273 atoms): 825 to 3,302 s each on 16 vCPUs (AMD EPYC, Intel Xeon).", "r²SCAN relaxation of the stack in the DFT code, 10 runs (363 atoms): 360 to 1,024 s each on 16 vCPUs (AMD EPYC, Intel Xeon)."]}